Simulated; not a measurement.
{"material": "ScZn₁₂ on AlN(000-1)", "family": "contacts to nitride semiconductors", "design": {"semiconductor": "AlN", "face": "(000-1)", "contact": "ScZn12"}, "name": "ScZn₁₂ on AlN(000-1)", "semiconductor": "AlN", "semiconductor_face": "(000-1)", "contact": "ScZn12", "contact_structure": "relaxed from COD 1527690", "contact_space_group": "I4/mmm", "spin": "none, so any magnetic order is left out", "terminating_element": null, "segregated_element": null, "method": "Periodic cells of alternating semiconductor and contact, each with two interfaces and its own orientation of the contact, which takes the strain. The learned potential PET-MAD chose each cell's endings and arrangement. Our DFT code then relaxed all but the semiconductor's middle in r²SCAN (PAW, 480 eV). A barrier joins r²SCAN's Fermi level to the bulk's HSE06 band edges through the electrostatic potential in that middle, with spin–orbit coupling in the valence edge. It is the named face's, and the interface energy is the mean of that face's and the opposite one's. The interface energy is against the bulk semiconductor and the strained contact, whose strain energy is the learned potential's, at the chemical potentials given, which are in the middle of any range that is left free, and against the pure element for any added atoms. That with no reservoir has each cell at the potentials that favour it least, of those that the two crystals allow. A relaxation has settled once its forces are under 0.12 eV/Å and the next step promises under 0.03 eV, or once they are under 0.35 eV/Å and two steps have gained under 0.03 eV.", "check_against_measurements": {"summary": "This method failed its comparison with measurements on such contacts. Against published electron barriers of 13 contacts on GaN and AlN, it was 1.16 eV off (root mean square), though studies of n-type and p-type layers differ by more than that among themselves. Within one study, the difference between two contacts was 1.00 eV off, which is worse than the 0.42 eV of predicting none. AlGaN₂, BN, most compounds and interface energies are unchecked. That comparison came before the search was made to favour stoichiometric faces, and a rerun of most of its cases was still worse than predicting none. The calculated gaps of GaN and AlN are 3.15 and 5.61 eV, against a measured 3.43 (Liu et al., MRS Proceedings) and 6.02 (Physical Review B 82, 075208, 2010). So these values are this method's, and aren't known to be a real contact's.", "properties": {}}, "notes": ["with one cell, the barrier is that of the arrangement found, and another search could give a different one", "on this polar face the barrier is rough, as the potential's slope in the semiconductor's middle is followed in a straight line to the face", "every interface is clean and at 0 K; the search lets the outer 3 to 4 Å of each crystal mix, which for a reactive metal can take up most or all of the contact, as that may be only 11 Å thick", "the search is short and can miss the lowest arrangement, and the barriers have no image lowering or band bending", "the k-mesh is shifted to leave out the zone's centre, so states at a band's very edge aren't sampled; a negative barrier means that the Fermi level lies in the band, and its size is rough", "VASP supplied the band edges' small steps from the k-mesh to the true extrema, and the spin–orbit shift", "in choosing the cells, any more or less N than a stoichiometric face has was priced at whichever end of the semiconductor's range of chemical potentials favours it least", "the search could add or remove outer atoms, so the element that meets the contact needn't be the one that usually ends this face"], "electron_barrier_eV": 3.08, "hole_barrier_eV": 2.53, "hse06_band_gap_eV": 5.61, "interface_energy_J_per_m2": 1.81, "interface_energy_with_no_reservoir_J_per_m2": 1.99, "values_are": "means over the cells", "cells_without_a_result": 0, "barrier_standard_error_eV": 0.27, "barrier_standard_error_is": "from the 0.27 eV by which such a contact's cells usually scatter", "chemical_potentials_against_the_elements_eV": {"Al": -1.63, "N": -1.63, "Sc": -1.1, "Zn": -0.09}, "cells": [{"contact_face": "(110)", "contact_strains_percent": [5.7, 1.4], "area_angstrom2": 66.8, "formula": "Al72N72Sc6Zn56", "electron_barrier_eV": 3.08, "hole_barrier_eV": 2.53, "interface_energy_J_per_m2": 1.81, "rough_electron_barrier_at_the_opposite_face_eV": 2.32, "k_mesh": [6, 2, 1], "largest_force_eV_per_angstrom": 0.038, "relaxation_settled": true, "thickest_mixed_layer_angstrom": 0.0, "contact_atoms": 62, "contact_atoms_over_3.6_angstrom_from_the_semiconductors": 42, "structure_from_the_learned_potential": {"lattice_angstrom": [[4.659, 2.69, 0.0], [-6.212, 10.759, 0.0], [-1.237, 0.198, 37.398]], "species": ["Zn", "Zn", "Zn", "Zn", "Sc", "Sc", "Zn", "Zn", "Zn", "Zn", "Zn", "Zn", "Zn", "Zn", "Al", "Al", "Al", "Al", "Al", "Al", "Al", "Al", "N", "N", "N", "N", "N", "N", "N", "N", "Al", "Al", "Al", "Al", "Al", "Al", "Al", "Al", "N", "N", "N", "N", "N", "N", "N", "N", "Al", "Al", "Al", "Al", "Al", "Al", "Al", "Al", "N", "N", "N", "N", "N", "N", "N", "N", "Al", "Al", "Al", "Al", "Al", "Al", "Al", "Al", "N", "N", "N", "N", "N", "N", "N", "N", "Al", "Al", "Al", "Al", "Al", "Al", "Al", "Al", "N", "N", "N", "N", "N", "N", "N", "N", "Al", "Al", "Al", "Al", "Al", "Al", "Al", "Al", "N", "N", "N", "N", "N", "N", "N", "N", "Al", "Al", "Al", "Al", "Al", "Al", "Al", "Al", "N", "N", "N", "N", "N", "N", "N", "N", "Al", "Al", "Al", "Al", "Al", "Al", "Al", "Al", "N", "N", "N", "N", "N", "N", "N", "N", "Al", "Al", "Al", "Al", "Al", "Al", "Al", "Al", "N", "N", "N", "N", "N", "N", "N", "N", "Sc", "Sc", "Zn", "Zn", "Zn", "Zn", "Zn", "Zn", "Zn", "Zn", "Zn", "Zn", "Zn", "Zn", "Zn", "Zn", "Zn", "Zn", "Zn", "Zn", "Zn", "Zn", "Zn", "Zn", "Zn", "Zn", "Sc", "Sc", "Zn", "Zn", "Zn", "Zn", "Zn", "Zn", "Zn", "Zn", "Zn", "Zn", "Zn", "Zn", "Zn", "Zn", "Zn", "Zn", "Zn", "Zn", "Zn", "Zn"], "cartesian_positions_angstrom": [[2.002, 4.767, -14.785], [0.486, 7.402, -14.783], [-4.929, 11.426, -14.767], [-3.434, 8.823, -14.768], [-1.137, 4.706, -13.401], [-1.775, 11.513, -13.266], [-1.457, 8.175, -13.216], [1.685, 2.705, -13.209], [-0.679, 1.45, -12.929], [-3.724, 6.737, -12.924], [1.697, 5.0, -12.395], [0.516, 7.024, -12.389], [-4.686, 11.192, -12.325], [-3.5, 9.156, -12.324], [1.553, 2.724, -10.318], [-1.521, 8.051, -10.318], [4.638, 2.692, -10.263], [-0.006, 10.737, -10.262], [0.048, 5.406, -10.249], [3.108, 5.384, -10.235], [1.558, 8.068, -10.233], [-3.118, 10.749, -10.22], [-1.56, 11.65, -9.704], [0.005, 3.592, -9.692], [-1.545, 6.276, -9.692], [1.54, 0.92, -9.678], [-3.09, 8.94, -9.676], [3.104, 3.574, -9.663], [-0.011, 8.97, -9.66], [1.583, 6.292, -9.585], [0.002, 3.588, -7.751], [-1.55, 6.277, -7.751], [-1.554, 11.655, -7.748], [1.546, 0.906, -7.742], [3.102, 3.584, -7.741], [-0.003, 8.964, -7.74], [-3.1, 8.954, -7.741], [1.561, 6.28, -7.699], [-3.109, 10.757, -7.198], [-1.553, 13.444, -7.189], [-0.004, 10.761, -7.188], [1.551, 2.692, -7.179], [-1.551, 8.065, -7.178], [-0.004, 5.376, -7.175], [-3.103, 5.393, -7.169], [-1.54, 2.684, -7.169], [-4.66, 8.07, -5.264], [-3.106, 10.758, -5.269], [1.555, 8.075, -5.256], [-1.551, 8.067, -5.26], [3.112, 5.377, -5.256], [-0.002, 5.378, -5.259], [0.0, -0.002, -5.265], [1.553, 2.691, -5.261], [-1.555, 11.654, -4.694], [1.553, 0.895, -4.695], [-0.001, 8.968, -4.689], [-3.107, 8.966, -4.694], [1.554, 6.276, -4.694], [-1.552, 6.277, -4.684], [3.107, 3.583, -4.69], [0.002, 3.586, -4.685], [-1.553, 11.656, -2.781], [1.553, 0.897, -2.781], [0.0, 8.966, -2.781], [-3.106, 8.966, -2.781], [1.553, 6.276, -2.781], [-1.553, 6.276, -2.781], [3.106, 3.586, -2.781], [0.0, 3.586, -2.781], [-4.659, 8.069, -2.193], [-3.106, 10.759, -2.193], [1.553, 8.069, -2.193], [-1.553, 8.069, -2.193], [3.106, 5.38, -2.193], [0.0, 5.38, -2.193], [0.0, 0.0, -2.193], [1.553, 2.69, -2.193], [-4.659, 8.069, -0.294], [-3.106, 10.759, -0.294], [1.553, 8.069, -0.294], [-1.553, 8.069, -0.294], [3.106, 5.38, -0.294], [0.0, 5.38, -0.294], [0.0, 0.0, -0.294], [1.553, 2.69, -0.294], [-1.553, 11.656, 0.294], [1.553, 0.897, 0.294], [0.0, 8.966, 0.294], [-3.106, 8.966, 0.294], [1.553, 6.276, 0.294], [-1.553, 6.276, 0.294], [3.106, 3.586, 0.294], [0.0, 3.586, 0.294], [-1.553, 11.656, 2.193], [1.553, 0.897, 2.193], [0.0, 8.966, 2.193], [-3.106, 8.966, 2.193], [1.553, 6.276, 2.193], [-1.553, 6.276, 2.193], [3.106, 3.586, 2.193], [0.0, 3.586, 2.193], [-4.659, 8.069, 2.781], [-3.106, 10.759, 2.781], [1.553, 8.069, 2.781], [-1.553, 8.069, 2.781], [3.106, 5.38, 2.781], [0.0, 5.38, 2.781], [0.0, 0.0, 2.781], [1.553, 2.69, 2.781], [-4.663, 8.071, 4.671], [-3.106, 10.759, 4.681], [1.553, 8.068, 4.681], [-1.553, 8.064, 4.671], [3.111, 5.38, 4.683], [0.004, 5.376, 4.672], [-0.001, 0.005, 4.672], [1.556, 2.693, 4.683], [-1.554, 11.666, 5.272], [1.548, 0.899, 5.277], [-0.007, 8.969, 5.267], [-3.106, 8.958, 5.267], [1.553, 6.27, 5.277], [-1.545, 6.269, 5.272], [3.11, 3.587, 5.292], [0.003, 3.589, 5.292], [-0.027, 8.978, 7.154], [-3.109, 8.937, 7.154], [-1.553, 11.68, 7.162], [-1.532, 6.264, 7.162], [1.546, 0.9, 7.166], [1.552, 6.268, 7.166], [3.12, 3.588, 7.192], [0.008, 3.597, 7.193], [-3.103, 10.744, 7.709], [1.542, 8.079, 7.709], [-0.024, 10.771, 7.768], [1.561, 2.688, 7.783], [-1.554, 8.042, 7.768], [-1.551, 2.696, 7.784], [0.016, 5.385, 7.829], [0.013, 0.011, 7.83], [1.501, 8.116, 9.55], [-3.09, 10.689, 9.55], [1.572, 2.68, 9.665], [-1.551, 2.71, 9.666], [-0.065, 10.791, 9.672], [-1.557, 7.995, 9.672], [0.055, 0.03, 9.759], [0.053, 5.41, 9.76], [-3.106, 8.92, 10.185], [-0.04, 8.987, 10.186], [0.009, 3.577, 10.286], [3.103, 3.596, 10.289], [-4.541, 11.65, 10.324], [1.606, 6.379, 10.323], [-1.648, 11.665, 10.328], [-1.593, 6.188, 10.33], [-3.082, 11.916, 11.934], [-2.099, 4.824, 11.937], [-2.85, 8.647, 12.122], [-0.151, 9.353, 12.124], [0.263, 3.075, 12.222], [2.791, 4.076, 12.222], [0.219, 0.746, 13.405], [0.753, 5.191, 13.412], [-0.799, 7.388, 13.414], [-4.871, 9.061, 13.421], [-1.921, 9.841, 14.12], [-3.301, 6.873, 14.121], [-1.36, 2.98, 14.205], [1.896, 2.713, 14.206], [1.138, 7.006, 15.106], [-1.951, 12.388, 15.11], [-4.248, 10.933, 15.12], [-1.113, 5.578, 15.122], [-4.363, 8.373, 15.956], [1.173, 4.418, 15.979], [-0.25, 1.498, 15.978], [-1.138, 8.182, 15.954], [-1.66, 3.778, 16.797], [-2.405, 10.502, 16.777], [-2.983, 6.12, 16.776], [2.441, 2.057, 16.8], [0.018, 6.291, 18.077], [-5.417, 10.322, 18.076], [-0.382, 9.634, 18.082], [0.413, 2.948, 18.091], [2.758, 4.265, 18.093], [-2.722, 8.307, 18.081], [-1.647, 3.79, 19.365], [-2.427, 10.517, 19.36], [-2.984, 6.092, 19.355], [2.461, 2.063, 19.371], [-1.089, 8.199, 20.171], [-0.3, 1.467, 20.176], [1.13, 4.377, 20.178], [-4.327, 8.411, 20.171], [1.185, 6.963, 21.089], [-4.252, 10.993, 21.056], [-1.157, 5.614, 21.054], [-1.934, 12.333, 21.1], [-1.984, 9.831, 22.031], [-1.264, 3.042, 22.027], [2.09, 2.786, 22.04], [-3.427, 6.805, 22.026]]}, "structure_relaxed_in_r2scan": {"lattice_angstrom": [[4.659, 2.69, 0.0], [-6.212, 10.759, 0.0], [-1.251, 0.176, 37.567]], "species": ["Zn", "Zn", "Zn", "Zn", "Sc", "Sc", "Zn", "Zn", "Zn", "Zn", "Zn", "Zn", "Zn", "Zn", "Al", "Al", "Al", "Al", "Al", "Al", "Al", "Al", "N", "N", "N", "N", "N", "N", "N", "N", "Al", "Al", "Al", "Al", "Al", "Al", "Al", "Al", "N", "N", "N", "N", "N", "N", "N", "N", "Al", "Al", "Al", "Al", "Al", "Al", "Al", "Al", "N", "N", "N", "N", "N", "N", "N", "N", "Al", "Al", "Al", "Al", "Al", "Al", "Al", "Al", "N", "N", "N", "N", "N", "N", "N", "N", "Al", "Al", "Al", "Al", "Al", "Al", "Al", "Al", "N", "N", "N", "N", "N", "N", "N", "N", "Al", "Al", "Al", "Al", "Al", "Al", "Al", "Al", "N", "N", "N", "N", "N", "N", "N", "N", "Al", "Al", "Al", "Al", "Al", "Al", "Al", "Al", "N", "N", "N", "N", "N", "N", "N", "N", "Al", "Al", "Al", "Al", "Al", "Al", "Al", "Al", "N", "N", "N", "N", "N", "N", "N", "N", "Al", "Al", "Al", "Al", "Al", "Al", "Al", "Al", "N", "N", "N", "N", "N", "N", "N", "N", "Sc", "Sc", "Zn", "Zn", "Zn", "Zn", "Zn", "Zn", "Zn", "Zn", "Zn", "Zn", "Zn", "Zn", "Zn", "Zn", "Zn", "Zn", "Zn", "Zn", "Zn", "Zn", "Zn", "Zn", "Zn", "Zn", "Sc", "Sc", "Zn", "Zn", "Zn", "Zn", "Zn", "Zn", "Zn", "Zn", "Zn", "Zn", "Zn", "Zn", "Zn", "Zn", "Zn", "Zn", "Zn", "Zn", "Zn", "Zn"], "cartesian_positions_angstrom": [[1.953, 4.798, -14.849], [0.466, 7.356, -14.847], [-4.85, 11.431, -14.836], [-3.403, 8.903, -14.836], [-1.083, 4.752, -13.489], [-1.834, 11.492, -13.4], [-1.471, 8.166, -13.225], [1.69, 2.716, -13.224], [-0.668, 1.431, -13.094], [-3.764, 6.769, -13.093], [1.758, 5.029, -12.42], [0.561, 7.072, -12.415], [-4.715, 11.193, -12.369], [-3.544, 9.143, -12.37], [1.561, 2.712, -10.338], [-1.529, 8.062, -10.34], [4.667, 2.695, -10.275], [0.008, 10.762, -10.275], [0.048, 5.407, -10.287], [3.087, 5.384, -10.257], [1.545, 8.05, -10.256], [-3.116, 10.753, -10.246], [-1.556, 11.654, -9.69], [-0.0, 3.588, -9.709], [-1.553, 6.273, -9.708], [1.554, 0.923, -9.649], [-3.082, 8.953, -9.65], [3.116, 3.574, -9.676], [-0.008, 8.98, -9.674], [1.567, 6.284, -9.573], [0.0, 3.586, -7.78], [-1.553, 6.275, -7.78], [-1.554, 11.655, -7.764], [1.551, 0.906, -7.747], [3.106, 3.582, -7.766], [-0.004, 8.967, -7.765], [-3.098, 8.958, -7.748], [1.555, 6.277, -7.709], [-3.105, 10.759, -7.178], [-1.552, 13.445, -7.177], [-0.003, 10.761, -7.178], [1.551, 2.698, -7.173], [-1.547, 8.063, -7.173], [-0.011, 5.373, -7.172], [-3.107, 5.394, -7.167], [-1.54, 2.682, -7.167], [-4.66, 8.069, -5.271], [-3.105, 10.759, -5.27], [1.553, 8.076, -5.266], [-1.55, 8.066, -5.269], [3.112, 5.376, -5.267], [-0.006, 5.376, -5.269], [-0.001, -0.002, -5.27], [1.552, 2.694, -5.269], [-1.553, 11.655, -4.685], [1.553, 0.897, -4.688], [-0.001, 8.968, -4.683], [-3.105, 8.965, -4.688], [1.553, 6.276, -4.691], [-1.552, 6.277, -4.679], [3.107, 3.584, -4.683], [0.001, 3.586, -4.679], [-1.553, 11.656, -2.781], [1.553, 0.897, -2.781], [0.0, 8.966, -2.781], [-3.106, 8.966, -2.781], [1.553, 6.276, -2.781], [-1.553, 6.276, -2.781], [3.106, 3.586, -2.781], [0.0, 3.586, -2.781], [-4.659, 8.069, -2.193], [-3.106, 10.759, -2.193], [1.553, 8.069, -2.193], [-1.553, 8.069, -2.193], [3.106, 5.38, -2.193], [0.0, 5.38, -2.193], [0.0, 0.0, -2.193], [1.553, 2.69, -2.193], [-4.659, 8.069, -0.294], [-3.106, 10.759, -0.294], [1.553, 8.069, -0.294], [-1.553, 8.069, -0.294], [3.106, 5.38, -0.294], [0.0, 5.38, -0.294], [0.0, 0.0, -0.294], [1.553, 2.69, -0.294], [-1.553, 11.656, 0.294], [1.553, 0.897, 0.294], [0.0, 8.966, 0.294], [-3.106, 8.966, 0.294], [1.553, 6.276, 0.294], [-1.553, 6.276, 0.294], [3.106, 3.586, 0.294], [0.0, 3.586, 0.294], [-1.553, 11.656, 2.193], [1.553, 0.897, 2.193], [0.0, 8.966, 2.193], [-3.106, 8.966, 2.193], [1.553, 6.276, 2.193], [-1.553, 6.276, 2.193], [3.106, 3.586, 2.193], [0.0, 3.586, 2.193], [-4.659, 8.069, 2.781], [-3.106, 10.759, 2.781], [1.553, 8.069, 2.781], [-1.553, 8.069, 2.781], [3.106, 5.38, 2.781], [0.0, 5.38, 2.781], [0.0, 0.0, 2.781], [1.553, 2.69, 2.781], [-4.664, 8.072, 4.678], [-3.106, 10.758, 4.689], [1.552, 8.07, 4.689], [-1.553, 8.064, 4.678], [3.111, 5.38, 4.69], [0.004, 5.376, 4.678], [-0.002, 0.006, 4.678], [1.556, 2.694, 4.69], [-1.554, 11.668, 5.263], [1.549, 0.899, 5.266], [-0.008, 8.971, 5.26], [-3.106, 8.957, 5.259], [1.553, 6.272, 5.266], [-1.543, 6.27, 5.263], [3.111, 3.588, 5.283], [0.003, 3.591, 5.283], [-0.028, 8.98, 7.16], [-3.109, 8.936, 7.159], [-1.552, 11.682, 7.163], [-1.53, 6.264, 7.164], [1.547, 0.898, 7.166], [1.551, 6.271, 7.167], [3.12, 3.59, 7.196], [0.01, 3.598, 7.196], [-3.1, 10.744, 7.688], [1.543, 8.082, 7.689], [-0.024, 10.774, 7.753], [1.563, 2.685, 7.76], [-1.554, 8.042, 7.753], [-1.552, 2.702, 7.76], [0.017, 5.386, 7.81], [0.013, 0.012, 7.809], [1.5, 8.118, 9.543], [-3.09, 10.69, 9.543], [1.579, 2.671, 9.66], [-1.557, 2.723, 9.66], [-0.07, 10.795, 9.676], [-1.558, 7.992, 9.676], [0.048, 0.031, 9.762], [0.051, 5.407, 9.763], [-3.107, 8.921, 10.167], [-0.041, 8.989, 10.163], [0.019, 3.568, 10.245], [3.099, 3.612, 10.245], [-4.541, 11.642, 10.29], [1.6, 6.386, 10.294], [-1.654, 11.666, 10.3], [-1.594, 6.186, 10.301], [-3.092, 11.854, 11.96], [-2.15, 4.85, 11.963], [-2.848, 8.635, 12.116], [-0.15, 9.347, 12.111], [0.243, 3.082, 12.185], [2.787, 4.053, 12.185], [0.179, 0.777, 13.44], [0.756, 5.144, 13.447], [-0.812, 7.424, 13.456], [-4.856, 9.05, 13.44], [-1.936, 9.872, 14.106], [-3.31, 6.824, 14.108], [-1.353, 3.0, 14.192], [1.931, 2.712, 14.193], [1.14, 6.984, 15.123], [-1.945, 12.371, 15.135], [-4.255, 10.941, 15.118], [-1.125, 5.587, 15.142], [-4.371, 8.368, 15.981], [1.171, 4.417, 16.009], [-0.262, 1.487, 16.0], [-1.126, 8.187, 15.99], [-1.663, 3.784, 16.833], [-2.432, 10.493, 16.808], [-2.991, 6.1, 16.814], [2.445, 2.038, 16.836], [-0.007, 6.271, 18.122], [-5.409, 10.324, 18.114], [-0.395, 9.629, 18.13], [0.414, 2.954, 18.134], [2.768, 4.258, 18.133], [-2.733, 8.297, 18.13], [-1.657, 3.784, 19.423], [-2.444, 10.517, 19.403], [-2.991, 6.086, 19.414], [2.452, 2.051, 19.42], [-1.1, 8.198, 20.248], [-0.302, 1.464, 20.244], [1.157, 4.392, 20.249], [-4.364, 8.395, 20.238], [1.168, 6.96, 21.152], [-4.258, 10.982, 21.099], [-1.166, 5.601, 21.105], [-1.934, 12.337, 21.16], [-1.961, 9.835, 22.141], [-1.294, 3.016, 22.13], [2.111, 2.808, 22.138], [-3.479, 6.782, 22.13]]}}], "notes_on_the_results": {"notes": ["the search could add or remove atoms at the chemical potentials given, as if from a reservoir, and the interface energy includes what that gained; had the two crystals been their only source, with pure elements left over, the same cells would give 1.99 J/m², or less if those elements reacted in turn"]}, "run_times": ["structure search with the learned potential PET-MAD (206 atoms): 1,461 s on 16 vCPUs (AMD EPYC).", "r²SCAN relaxation in our DFT code (206 atoms): 376 s on 16 vCPUs (AMD EPYC).", "r²SCAN single point in our DFT code (206 atoms): 670 s on 16 vCPUs (AMD EPYC)."]}